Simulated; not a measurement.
{"material": "LaZn₅ on Si(111)", "family": "metallic compounds on silicon and germanium", "design": {"semiconductor": "Si", "face": "(111)", "contact": "LaZn5"}, "name": "LaZn₅ on Si(111)", "semiconductor": "Si", "semiconductor_face": "(111)", "contact": "LaZn5", "contact_structure": "relaxed from COD 2233312", "contact_space_group": "P6/mmm", "spin": "none, so any magnetic order is left out", "terminating_element": null, "segregated_element": null, "method": "Periodic cells of alternating semiconductor and contact, each with two interfaces and its own orientation of the contact, which takes the strain. The learned potential PET-MAD chose each cell's endings and arrangement. Our DFT code then relaxed all but the semiconductor's middle in r²SCAN (PAW, 480 eV). A barrier joins r²SCAN's Fermi level to the bulk's HSE06 band edges through the electrostatic potential in that middle, with spin–orbit coupling in the valence edge. It and the interface energy are means of the cell's two interfaces. The interface energy is against the bulk semiconductor and the strained contact, whose strain energy is the learned potential's, at the chemical potentials given, which are in the middle of any range that is left free, and against the pure element for any added atoms. That with no reservoir has each cell at the potentials that favour it least, of those that the two crystals allow. A relaxation has settled once its forces are under 0.12 eV/Å and the next step promises under 0.03 eV, or once they are under 0.35 eV/Å and two steps have gained under 0.03 eV.", "check_against_measurements": {"summary": "This method failed its comparison with measurements on such contacts. Against published barriers of 12 compound contacts on Si and Ge, half of them sputtered nitrides and most with one reading, it was 0.30 eV off (root mean square). The difference between two contacts was 0.36 eV off, which is worse than the 0.26 eV of predicting none, and had the right sign in only 7 of 18 pairs that differ by 0.2 eV or more. Three of the nitrides, including the worst miss, had an amorphous layer at the interface, which the calculation lacks, but it fails without them too. SiGe and interface energies are unchecked. So these values are this method's, and aren't known to be a real contact's.", "properties": {}}, "notes": ["every interface is clean and at 0 K; the search lets the outer 3 to 4 Å of each crystal mix, which for a reactive metal can take up most or all of the contact, as that may be only 11 Å thick", "the search is short and can miss the lowest arrangement, and the barriers have no image lowering or band bending", "the k-mesh is shifted to leave out the zone's centre, so states at a band's very edge aren't sampled; a negative barrier means that the Fermi level lies in the band, and its size is rough", "VASP supplied the band edges' small steps from the k-mesh to the true extrema, and the spin–orbit shift"], "electron_barrier_eV": 0.41, "hole_barrier_eV": 0.71, "hse06_band_gap_eV": 1.12, "interface_energy_J_per_m2": 0.5, "interface_energy_with_no_reservoir_J_per_m2": 0.82, "values_are": "means over the cells", "cells_without_a_result": 0, "barrier_standard_error_eV": 0.07, "barrier_standard_error_is": "from the 0.14 eV by which such a contact's cells usually scatter", "chemical_potentials_against_the_elements_eV": {"Si": 0.0, "La": -1.05, "Zn": -0.21}, "cells": [{"contact_face": "(10-10)", "contact_strains_percent": [1.3, -2.9], "area_angstrom2": 89.7, "formula": "La16Si113Zn65", "electron_barrier_eV": 0.39, "hole_barrier_eV": 0.73, "interface_energy_J_per_m2": 0.49, "rough_electron_barriers_at_the_semiconductors_upper_and_lower_faces_from_the_field_in_its_middle_eV": [0.33, 0.44], "k_mesh": [4, 2, 1], "largest_force_eV_per_angstrom": 0.09, "relaxation_settled": true, "thickest_mixed_layer_angstrom": 0.0, "contact_atoms": 81, "contact_atoms_over_3.6_angstrom_from_the_semiconductors": 63, "structure_from_the_learned_potential": {"lattice_angstrom": [[0.0, 6.662, 0.0], [-13.463, -3.331, 0.0], [0.819, -1.618, 41.809]], "species": ["Zn", "Zn", "Zn", "Zn", "Zn", "Zn", "Zn", "Zn", "Zn", "Zn", "Zn", "Zn", "Zn", "Zn", "Zn", "Zn", "Zn", "Zn", "Zn", "Zn", "La", "La", "La", "La", "Zn", "Si", "Si", "Si", "Si", "Si", "Si", "Si", "Si", "Si", "Si", "Si", "Si", "Si", "Si", "Si", "Si", "Si", "Si", "Si", "Si", "Si", "Si", "Si", "Si", "Si", "Si", "Si", "Si", "Si", "Si", "Si", "Si", "Si", "Si", "Si", "Si", "Si", "Si", "Si", "Si", "Si", "Si", "Si", "Si", "Si", "Si", "Si", "Si", "Si", "Si", "Si", "Si", "Si", "Si", "Si", "Si", "Si", "Si", "Si", "Si", "Si", "Si", "Si", "Si", "Si", "Si", "Si", "Si", "Si", "Si", "Si", "Si", "Si", "Si", "Si", "Si", "Si", "Si", "Si", "Si", "Si", "Si", "Si", "Si", "Si", "Si", "Si", "Si", "Si", "Si", "Si", "Si", "Si", "Si", "Si", "Si", "Si", "Si", "Si", "Si", "Si", "Si", "Si", "Si", "Si", "Si", "Si", "Si", "Si", "Si", "Si", "Si", "Si", "La", "La", "La", "La", "Zn", "Zn", "Zn", "Zn", "Zn", "Zn", "Zn", "Zn", "Zn", "Zn", "Zn", "Zn", "Zn", "Zn", "Zn", "Zn", "Zn", "Zn", "Zn", "Zn", "La", "La", "La", "La", "Zn", "Zn", "Zn", "Zn", "Zn", "Zn", "Zn", "Zn", "Zn", "Zn", "Zn", "Zn", "Zn", "Zn", "Zn", "Zn", "Zn", "Zn", "Zn", "Zn", "La", "La", "La", "La", "Zn", "Zn", "Zn", "Zn"], "cartesian_positions_angstrom": [[-11.838, 0.138, -17.019], [-8.472, 2.689, -16.943], [-5.099, 5.141, -16.903], [-1.74, 1.034, -16.896], [-11.034, 2.438, -16.276], [-2.568, 5.389, -16.243], [-9.319, 0.409, -16.216], [-12.718, -2.128, -16.233], [-4.253, 0.762, -16.166], [-0.845, 3.322, -16.19], [-7.616, -1.712, -16.125], [-5.951, 2.869, -16.074], [-10.253, -1.892, -15.563], [-3.285, 3.039, -15.503], [-0.091, 5.64, -15.451], [-6.785, 0.564, -15.332], [-8.73, -0.642, -13.929], [-1.671, 4.474, -13.915], [-11.897, 3.389, -13.917], [-4.864, 1.791, -13.884], [-11.813, 0.114, -13.829], [-8.754, 2.858, -13.794], [-4.815, 4.989, -13.756], [-1.755, 1.081, -13.596], [-6.82, 0.546, -12.827], [-11.487, 2.319, -11.618], [-1.958, 5.431, -11.572], [-9.509, -1.079, -11.569], [-3.936, 2.229, -11.54], [-13.418, -1.088, -11.492], [-7.632, 2.161, -11.141], [-5.876, -1.004, -11.117], [-0.014, 6.648, -10.745], [-11.478, 0.039, -10.708], [-1.937, 3.259, -10.672], [-3.818, 0.014, -10.644], [-9.61, 3.371, -10.644], [-5.746, 3.369, -10.536], [-7.803, -0.004, -10.316], [-0.01, 6.647, -8.34], [-11.531, 0.01, -8.317], [-1.922, 3.302, -8.29], [-3.798, 0.001, -8.267], [-9.622, 3.35, -8.271], [-5.727, 3.349, -8.194], [-7.716, -0.004, -8.042], [-0.002, 4.438, -7.504], [-11.56, -2.217, -7.5], [-1.893, 1.103, -7.468], [-3.803, 4.45, -7.456], [-5.729, 1.11, -7.454], [-9.655, 1.138, -7.44], [-7.689, 4.41, -7.432], [-7.693, 4.442, -5.104], [-3.846, 4.442, -5.104], [-5.77, 1.11, -5.104], [0.0, 4.442, -5.104], [-1.923, 1.11, -5.104], [-9.616, 1.11, -5.104], [-11.539, -2.221, -5.104], [-5.77, -1.11, -4.318], [-1.923, 5.552, -4.318], [-3.846, 2.221, -4.318], [-11.539, 2.221, -4.318], [0.0, 2.221, -4.318], [-7.693, 2.221, -4.318], [-9.616, -1.11, -4.318], [-5.77, -1.11, -1.963], [-1.923, 5.552, -1.963], [-3.846, 2.221, -1.963], [-11.539, 2.221, -1.963], [0.0, 2.221, -1.963], [-7.693, 2.221, -1.963], [-9.616, -1.11, -1.963], [-3.846, 0.0, -1.178], [0.0, 6.662, -1.178], [-1.923, 3.331, -1.178], [-9.616, 3.331, -1.178], [-11.539, 0.0, -1.178], [-5.77, 3.331, -1.178], [-7.693, 0.0, -1.178], [-3.846, 0.0, 1.178], [0.0, 6.662, 1.178], [-1.923, 3.331, 1.178], [-9.616, 3.331, 1.178], [-11.539, 0.0, 1.178], [-5.77, 3.331, 1.178], [-7.693, 0.0, 1.178], [-1.923, 1.11, 1.963], [-11.539, -2.221, 1.963], [0.0, 4.442, 1.963], [-7.693, 4.442, 1.963], [-9.616, 1.11, 1.963], [-3.846, 4.442, 1.963], [-5.77, 1.11, 1.963], [-1.923, 1.11, 4.318], [-11.539, -2.221, 4.318], [0.0, 4.442, 4.318], [-7.693, 4.442, 4.318], [-9.616, 1.11, 4.318], [-3.846, 4.442, 4.318], [-5.77, 1.11, 4.318], [0.0, 2.221, 5.104], [-9.616, -1.11, 5.104], [-11.539, 2.221, 5.104], [-5.77, -1.11, 5.104], [-7.693, 2.221, 5.104], [-1.923, 5.552, 5.104], [-3.846, 2.221, 5.104], [-13.466, -1.073, 7.427], [-11.493, 2.199, 7.431], [-1.963, 5.538, 7.463], [-3.887, 2.208, 7.46], [-5.795, -1.103, 7.472], [-7.689, 2.224, 7.499], [-9.602, -1.106, 7.511], [-13.434, 3.338, 8.0], [-1.963, 3.292, 8.222], [-3.886, -0.004, 8.278], [-5.772, 3.356, 8.282], [-11.548, -0.001, 8.284], [-9.619, 3.324, 8.309], [-7.682, 0.016, 8.339], [-13.31, 3.362, 10.259], [-1.968, 3.25, 10.582], [-5.778, 3.383, 10.66], [-3.875, -0.048, 10.663], [-11.574, -0.002, 10.67], [-9.676, 3.3, 10.694], [-7.69, 0.007, 10.742], [-0.136, 4.568, 11.14], [-1.778, 0.91, 11.146], [-7.749, 4.412, 11.481], [-11.63, -2.229, 11.548], [-3.794, 4.387, 11.544], [-5.742, 1.216, 11.573], [-9.675, 1.02, 11.62], [-0.934, 6.03, 12.947], [-5.964, -1.102, 13.597], [-12.406, 0.459, 13.772], [-2.888, 1.616, 13.764], [-9.349, 3.205, 13.819], [-12.479, -2.749, 13.857], [-2.86, 4.84, 13.876], [-9.274, -0.09, 13.916], [-6.034, 2.158, 13.914], [-7.622, 0.997, 15.443], [-0.923, 6.03, 15.424], [-4.413, 3.593, 15.495], [-10.952, -1.476, 15.54], [-0.104, 1.675, 16.103], [-1.781, 3.738, 16.095], [-6.866, 3.315, 16.174], [-3.468, -0.802, 16.179], [-11.854, 2.888, 16.186], [-8.465, -1.234, 16.221], [-5.144, 1.24, 16.231], [-10.147, 0.862, 16.256], [-5.973, -1.065, 16.899], [-2.617, 1.478, 16.919], [-12.707, 0.604, 16.927], [-9.338, 3.16, 17.008], [-7.636, 1.045, 18.574], [-4.293, 3.545, 18.579], [-11.034, -1.44, 18.59], [-0.931, 6.04, 18.504], [-4.304, 0.202, 18.541], [-0.938, 2.707, 18.507], [-7.625, 4.387, 18.579], [-11.035, 1.876, 18.549], [-5.964, -1.037, 20.172], [-2.6, 1.453, 20.114], [-9.333, 3.135, 20.109], [-12.727, 0.641, 20.111], [-6.807, 3.331, 20.927], [-3.45, -0.828, 20.905], [-10.178, 0.837, 20.895], [-0.09, 1.675, 20.874], [-5.116, 1.255, 20.927], [-1.78, 3.755, 20.886], [-8.492, -1.243, 20.917], [-11.867, 2.921, 20.883], [-7.622, 1.03, 21.695], [-4.297, 3.558, 21.701], [-11.024, -1.456, 21.688], [-0.934, 6.049, 21.642], [-9.321, 3.119, 23.201], [-5.958, -1.032, 23.312], [-12.719, 0.64, 23.223], [-2.605, 1.468, 23.232], [-5.955, 2.294, 23.303], [-2.6, 4.807, 23.272], [-9.328, -0.203, 23.246], [-12.736, -2.708, 23.22]]}, "structure_relaxed_in_r2scan": {"lattice_angstrom": [[0.0, 6.662, 0.0], [-13.463, -3.331, 0.0], [0.806, -1.633, 41.915]], "species": ["Zn", "Zn", "Zn", "Zn", "Zn", "Zn", "Zn", "Zn", "Zn", "Zn", "Zn", "Zn", "Zn", "Zn", "Zn", "Zn", "Zn", "Zn", "Zn", "Zn", "La", "La", "La", "La", "Zn", "Si", "Si", "Si", "Si", "Si", "Si", "Si", "Si", "Si", "Si", "Si", "Si", "Si", "Si", "Si", "Si", "Si", "Si", "Si", "Si", "Si", "Si", "Si", "Si", "Si", "Si", "Si", "Si", "Si", "Si", "Si", "Si", "Si", "Si", "Si", "Si", "Si", "Si", "Si", "Si", "Si", "Si", "Si", "Si", "Si", "Si", "Si", "Si", "Si", "Si", "Si", "Si", "Si", "Si", "Si", "Si", "Si", "Si", "Si", "Si", "Si", "Si", "Si", "Si", "Si", "Si", "Si", "Si", "Si", "Si", "Si", "Si", "Si", "Si", "Si", "Si", "Si", "Si", "Si", "Si", "Si", "Si", "Si", "Si", "Si", "Si", "Si", "Si", "Si", "Si", "Si", "Si", "Si", "Si", "Si", "Si", "Si", "Si", "Si", "Si", "Si", "Si", "Si", "Si", "Si", "Si", "Si", "Si", "Si", "Si", "Si", "Si", "Si", "La", "La", "La", "La", "Zn", "Zn", "Zn", "Zn", "Zn", "Zn", "Zn", "Zn", "Zn", "Zn", "Zn", "Zn", "Zn", "Zn", "Zn", "Zn", "Zn", "Zn", "Zn", "Zn", "La", "La", "La", "La", "Zn", "Zn", "Zn", "Zn", "Zn", "Zn", "Zn", "Zn", "Zn", "Zn", "Zn", "Zn", "Zn", "Zn", "Zn", "Zn", "Zn", "Zn", "Zn", "Zn", "La", "La", "La", "La", "Zn", "Zn", "Zn", "Zn"], "cartesian_positions_angstrom": [[-11.83, 0.161, -17.054], [-8.472, 2.707, -16.976], [-5.088, 5.14, -16.972], [-1.739, 1.024, -16.936], [-11.021, 2.458, -16.303], [-2.565, 5.378, -16.291], [-9.328, 0.417, -16.234], [-12.718, -2.102, -16.268], [-4.246, 0.775, -16.224], [-0.832, 3.302, -16.234], [-7.602, -1.703, -16.139], [-5.955, 2.889, -16.102], [-10.245, -1.877, -15.59], [-3.276, 3.034, -15.524], [-0.075, 5.629, -15.528], [-6.783, 0.591, -15.377], [-8.738, -0.602, -13.941], [-1.658, 4.459, -13.953], [-11.901, 3.416, -13.962], [-4.832, 1.792, -13.913], [-11.819, 0.134, -13.845], [-8.771, 2.848, -13.818], [-4.827, 5.031, -13.84], [-1.729, 1.065, -13.658], [-6.803, 0.566, -12.849], [-11.502, 2.323, -11.602], [-1.96, 5.434, -11.563], [-9.503, -1.064, -11.569], [-3.931, 2.188, -11.527], [-13.435, -1.084, -11.483], [-7.626, 2.151, -11.142], [-5.877, -1.022, -11.133], [-0.01, 6.652, -10.716], [-11.479, 0.036, -10.69], [-1.95, 3.261, -10.656], [-3.828, -0.009, -10.595], [-9.61, 3.373, -10.636], [-5.741, 3.348, -10.528], [-7.8, -0.016, -10.303], [-0.015, 6.647, -8.321], [-11.539, 0.005, -8.306], [-1.932, 3.312, -8.278], [-3.811, -0.007, -8.238], [-9.622, 3.346, -8.266], [-5.735, 3.343, -8.191], [-7.721, -0.007, -8.03], [-0.006, 4.434, -7.498], [-11.558, -2.222, -7.499], [-1.904, 1.106, -7.462], [-3.815, 4.441, -7.443], [-5.74, 1.106, -7.445], [-9.66, 1.132, -7.439], [-7.693, 4.405, -7.429], [-7.693, 4.442, -5.104], [-3.846, 4.442, -5.104], [-5.77, 1.11, -5.104], [0.0, 4.442, -5.104], [-1.923, 1.11, -5.104], [-9.616, 1.11, -5.104], [-11.539, -2.221, -5.104], [-5.77, -1.11, -4.318], [-1.923, 5.552, -4.318], [-3.846, 2.221, -4.318], [-11.539, 2.221, -4.318], [0.0, 2.221, -4.318], [-7.693, 2.221, -4.318], [-9.616, -1.11, -4.318], [-5.77, -1.11, -1.963], [-1.923, 5.552, -1.963], [-3.846, 2.221, -1.963], [-11.539, 2.221, -1.963], [0.0, 2.221, -1.963], [-7.693, 2.221, -1.963], [-9.616, -1.11, -1.963], [-3.846, 0.0, -1.178], [0.0, 6.662, -1.178], [-1.923, 3.331, -1.178], [-9.616, 3.331, -1.178], [-11.539, 0.0, -1.178], [-5.77, 3.331, -1.178], [-7.693, 0.0, -1.178], [-3.846, 0.0, 1.178], [0.0, 6.662, 1.178], [-1.923, 3.331, 1.178], [-9.616, 3.331, 1.178], [-11.539, 0.0, 1.178], [-5.77, 3.331, 1.178], [-7.693, 0.0, 1.178], [-1.923, 1.11, 1.963], [-11.539, -2.221, 1.963], [0.0, 4.442, 1.963], [-7.693, 4.442, 1.963], [-9.616, 1.11, 1.963], [-3.846, 4.442, 1.963], [-5.77, 1.11, 1.963], [-1.923, 1.11, 4.318], [-11.539, -2.221, 4.318], [0.0, 4.442, 4.318], [-7.693, 4.442, 4.318], [-9.616, 1.11, 4.318], [-3.846, 4.442, 4.318], [-5.77, 1.11, 4.318], [0.0, 2.221, 5.104], [-9.616, -1.11, 5.104], [-11.539, 2.221, 5.104], [-5.77, -1.11, 5.104], [-7.693, 2.221, 5.104], [-1.923, 5.552, 5.104], [-3.846, 2.221, 5.104], [-13.466, -1.065, 7.423], [-11.491, 2.205, 7.43], [-1.954, 5.551, 7.45], [-3.878, 2.218, 7.444], [-5.788, -1.102, 7.467], [-7.688, 2.23, 7.488], [-9.604, -1.101, 7.505], [-13.432, 3.344, 8.0], [-1.958, 3.31, 8.203], [-3.873, 0.008, 8.254], [-5.764, 3.347, 8.263], [-11.55, 0.001, 8.274], [-9.615, 3.33, 8.299], [-7.681, 0.02, 8.32], [-13.309, 3.375, 10.264], [-1.977, 3.286, 10.554], [-5.767, 3.379, 10.629], [-3.868, -0.023, 10.622], [-11.554, -0.02, 10.646], [-9.672, 3.306, 10.673], [-7.691, 0.005, 10.711], [-0.128, 4.566, 11.122], [-1.77, 0.946, 11.15], [-7.726, 4.408, 11.467], [-11.626, -2.241, 11.557], [-3.805, 4.427, 11.522], [-5.743, 1.22, 11.56], [-9.662, 1.017, 11.6], [-0.968, 5.966, 12.932], [-5.993, -1.086, 13.658], [-12.366, 0.436, 13.759], [-2.864, 1.556, 13.811], [-9.37, 3.221, 13.821], [-12.527, -2.781, 13.862], [-2.865, 4.816, 13.866], [-9.265, -0.108, 13.935], [-6.052, 2.18, 13.932], [-7.651, 1.027, 15.491], [-0.896, 5.992, 15.444], [-4.407, 3.594, 15.505], [-10.957, -1.488, 15.579], [-0.108, 1.673, 16.089], [-1.778, 3.725, 16.107], [-6.882, 3.342, 16.184], [-3.465, -0.812, 16.192], [-11.838, 2.881, 16.191], [-8.444, -1.242, 16.235], [-5.136, 1.24, 16.234], [-10.156, 0.861, 16.249], [-5.96, -1.06, 16.916], [-2.63, 1.49, 16.945], [-12.696, 0.582, 16.924], [-9.341, 3.157, 17.013], [-7.642, 1.034, 18.618], [-4.32, 3.53, 18.629], [-11.016, -1.429, 18.639], [-0.925, 6.035, 18.512], [-4.309, 0.2, 18.561], [-0.923, 2.701, 18.542], [-7.624, 4.38, 18.619], [-11.036, 1.881, 18.569], [-5.964, -1.034, 20.218], [-2.592, 1.44, 20.13], [-9.334, 3.125, 20.134], [-12.732, 0.642, 20.136], [-6.813, 3.332, 20.953], [-3.451, -0.833, 20.937], [-10.174, 0.836, 20.928], [-0.084, 1.673, 20.912], [-5.109, 1.248, 20.976], [-1.797, 3.758, 20.892], [-8.498, -1.252, 20.963], [-11.863, 2.922, 20.907], [-7.625, 1.025, 21.736], [-4.305, 3.557, 21.743], [-11.021, -1.456, 21.738], [-0.947, 6.049, 21.658], [-9.334, 3.098, 23.246], [-5.972, -1.038, 23.375], [-12.723, 0.643, 23.243], [-2.594, 1.475, 23.269], [-5.967, 2.287, 23.332], [-2.588, 4.805, 23.311], [-9.324, -0.21, 23.297], [-12.741, -2.705, 23.238]]}}, {"contact_face": "(10-10)", "contact_strains_percent": [2.0, -0.9], "area_angstrom2": 115.3, "formula": "La21Si144Zn79", "electron_barrier_eV": 0.41, "hole_barrier_eV": 0.7, "interface_energy_J_per_m2": 0.49, "k_mesh": [4, 2, 1], "largest_force_eV_per_angstrom": 0.024, "relaxation_settled": true, "thickest_mixed_layer_angstrom": 0.0, "contact_atoms": 100, "contact_atoms_over_3.6_angstrom_from_the_semiconductors": 80, "structure_from_the_learned_potential": {"lattice_angstrom": [[-1.923, 9.993, 0.0], [-11.539, 0.0, 0.0], [1.256, -2.43, 41.359]], "species": ["Zn", "Zn", "Zn", "Zn", "Zn", "Zn", "Zn", "Zn", "Zn", "Zn", "Zn", "Zn", "Zn", "Zn", "Zn", "Zn", "Zn", "Zn", "Zn", "Zn", "La", "Zn", "La", "Zn", "La", "Zn", "Zn", "Zn", "La", "La", "Si", "Si", "Si", "Si", "Si", "Si", "Si", "Si", "Si", "Si", "Si", "Si", "Si", "Si", "Si", "Si", "Si", "Si", "Si", "Si", "Si", "Si", "Si", "Si", "Si", "Si", "Si", "Si", "Si", "Si", "Si", "Si", "Si", "Si", "Si", "Si", "Si", "Si", "Si", "Si", "Si", "Si", "Si", "Si", "Si", "Si", "Si", "Si", "Si", "Si", "Si", "Si", "Si", "Si", "Si", "Si", "Si", "Si", "Si", "Si", "Si", "Si", "Si", "Si", "Si", "Si", "Si", "Si", "Si", "Si", "Si", "Si", "Si", "Si", "Si", "Si", "Si", "Si", "Si", "Si", "Si", "Si", "Si", "Si", "Si", "Si", "Si", "Si", "Si", "Si", "Si", "Si", "Si", "Si", "Si", "Si", "Si", "Si", "Si", "Si", "Si", "Si", "Si", "Si", "Si", "Si", "Si", "Si", "Si", "Si", "Si", "Si", "Si", "Si", "Si", "Si", "Si", "Si", "Si", "Si", "Si", "Si", "Si", "Si", "Si", "Si", "Si", "Si", "Si", "Si", "Si", "Si", "Si", "Si", "Si", "Si", "Si", "Si", "Si", "Si", "Si", "Si", "Si", "Si", "La", "La", "La", "La", "Zn", "La", "Zn", "La", "Zn", "Zn", "Zn", "Zn", "Zn", "Zn", "Zn", "Zn", "Zn", "Zn", "Zn", "Zn", "Zn", "Zn", "Zn", "Zn", "Zn", "Zn", "Zn", "Zn", "Zn", "Zn", "La", "La", "La", "La", "La", "Zn", "Zn", "Zn", "Zn", "Zn", "Zn", "Zn", "Zn", "Zn", "Zn", "Zn", "Zn", "Zn", "Zn", "Zn", "Zn", "Zn", "Zn", "Zn", "Zn", "Zn", "Zn", "Zn", "Zn", "Zn", "La", "La", "La", "La", "La", "Zn", "Zn", "Zn", "Zn", "Zn"], "cartesian_positions_angstrom": [[-2.392, 3.045, -16.821], [-5.851, 9.047, -16.813], [-12.404, 7.055, -16.793], [-8.938, 1.042, -16.675], [-7.404, 5.066, -16.671], [-4.429, 1.556, -16.04], [-6.916, 2.563, -16.016], [-2.889, 5.517, -16.018], [-11.879, 4.576, -16.006], [-5.386, 6.544, -15.987], [-1.948, 0.536, -15.994], [-7.817, 7.602, -15.978], [-10.358, 8.556, -15.951], [-9.392, 3.523, -15.918], [-12.891, 9.492, -15.921], [-11.434, 1.996, -15.324], [-9.737, 6.078, -15.266], [-6.513, 0.168, -15.201], [-3.348, 7.926, -15.208], [-4.943, 4.035, -15.194], [-2.271, 3.141, -13.713], [-10.692, 4.084, -13.698], [-12.226, 6.993, -13.676], [-8.969, 8.173, -13.67], [-5.847, 9.16, -13.678], [-2.775, 9.945, -13.676], [-5.636, 2.045, -13.62], [-4.232, 5.964, -13.605], [-7.468, 4.837, -13.468], [-9.167, 1.027, -13.465], [-11.531, 2.264, -11.593], [-9.746, 5.547, -11.579], [-3.992, 2.075, -11.491], [-2.057, 5.476, -11.474], [-3.741, 8.981, -11.448], [-7.497, 2.309, -11.432], [-7.815, 8.792, -11.43], [-5.608, 5.73, -11.397], [-11.509, 8.872, -11.382], [-9.585, 3.337, -10.72], [-7.744, 6.603, -10.642], [-1.976, 3.239, -10.636], [-11.467, 0.093, -10.598], [-11.609, 6.612, -10.591], [-5.804, 9.903, -10.589], [-7.673, 0.055, -10.583], [-5.669, 3.47, -10.571], [-3.75, 6.796, -10.511], [-9.596, 3.322, -8.312], [-1.932, 3.302, -8.269], [-7.705, 6.621, -8.271], [-11.516, 0.035, -8.24], [-11.548, 6.647, -8.239], [-5.786, 9.964, -8.238], [-7.694, 0.024, -8.232], [-5.752, 3.37, -8.223], [-3.825, 6.701, -8.185], [-11.528, 4.413, -7.486], [-9.611, 7.772, -7.481], [-1.928, 1.091, -7.465], [-5.764, 1.13, -7.465], [-7.702, 4.428, -7.457], [-9.608, 1.134, -7.453], [-5.791, 7.752, -7.456], [-3.825, 4.46, -7.456], [-1.903, 7.806, -7.449], [-7.693, 4.442, -5.104], [-9.616, 7.773, -5.104], [-9.616, 1.11, -5.104], [-3.846, 4.442, -5.104], [-5.77, 7.773, -5.104], [-5.77, 1.11, -5.104], [-11.539, 4.442, -5.104], [-1.923, 7.773, -5.104], [-1.923, 1.11, -5.104], [-5.77, 5.552, -4.318], [-7.693, 8.883, -4.318], [-7.693, 2.221, -4.318], [-1.923, 5.552, -4.318], [-3.846, 8.883, -4.318], [-3.846, 2.221, -4.318], [-9.616, 5.552, -4.318], [-11.539, 8.883, -4.318], [-11.539, 2.221, -4.318], [-5.77, 5.552, -1.963], [-7.693, 8.883, -1.963], [-7.693, 2.221, -1.963], [-1.923, 5.552, -1.963], [-3.846, 8.883, -1.963], [-3.846, 2.221, -1.963], [-9.616, 5.552, -1.963], [-11.539, 8.883, -1.963], [-11.539, 2.221, -1.963], [-3.846, 6.662, -1.178], [-5.77, 9.993, -1.178], [-5.77, 3.331, -1.178], [-11.539, 6.662, -1.178], [-1.923, 9.993, -1.178], [-1.923, 3.331, -1.178], [-7.693, 6.662, -1.178], [-9.616, 9.993, -1.178], [-9.616, 3.331, -1.178], [-3.846, 6.662, 1.178], [-5.77, 9.993, 1.178], [-5.77, 3.331, 1.178], [-11.539, 6.662, 1.178], [-1.923, 9.993, 1.178], [-1.923, 3.331, 1.178], [-7.693, 6.662, 1.178], [-9.616, 9.993, 1.178], [-9.616, 3.331, 1.178], [-1.923, 7.773, 1.963], [-1.923, 1.11, 1.963], [-3.846, 4.442, 1.963], [-9.616, 7.773, 1.963], [-9.616, 1.11, 1.963], [-11.539, 4.442, 1.963], [-5.77, 7.773, 1.963], [-5.77, 1.11, 1.963], [-7.693, 4.442, 1.963], [-1.923, 7.773, 4.318], [-1.923, 1.11, 4.318], [-3.846, 4.442, 4.318], [-9.616, 7.773, 4.318], [-9.616, 1.11, 4.318], [-11.539, 4.442, 4.318], [-5.77, 7.773, 4.318], [-5.77, 1.11, 4.318], [-7.693, 4.442, 4.318], [-11.539, 8.883, 5.104], [-11.539, 2.221, 5.104], [-1.923, 5.552, 5.104], [-7.693, 8.883, 5.104], [-7.693, 2.221, 5.104], [-9.616, 5.552, 5.104], [-3.846, 8.883, 5.104], [-3.846, 2.221, 5.104], [-5.77, 5.552, 5.104], [-9.629, 5.557, 7.43], [-1.926, 5.545, 7.443], [-7.7, 8.911, 7.459], [-3.84, 2.233, 7.458], [-11.556, 8.855, 7.466], [-7.695, 2.189, 7.47], [-5.776, 5.532, 7.477], [-3.859, 8.89, 7.486], [-11.543, 2.232, 7.488], [-7.718, 6.681, 8.173], [-9.592, 3.356, 8.224], [-3.835, 6.649, 8.229], [-11.55, 6.623, 8.24], [-13.458, 9.99, 8.254], [-5.773, 3.294, 8.254], [-3.856, 0.034, 8.262], [-9.651, 9.956, 8.268], [-1.936, 3.356, 8.267], [-7.772, 6.722, 10.5], [-9.497, 3.464, 10.566], [-3.824, 6.623, 10.589], [-11.518, 6.502, 10.605], [-5.814, 3.24, 10.619], [-11.493, 0.045, 10.628], [-3.892, 0.056, 10.638], [-9.74, 9.908, 10.639], [-1.931, 3.399, 10.652], [-5.807, 7.754, 11.177], [-1.818, 7.734, 11.332], [-1.887, 1.192, 11.364], [-9.593, 1.287, 11.414], [-7.524, 4.624, 11.474], [-3.975, 4.412, 11.481], [-5.934, 1.003, 11.515], [-9.711, 7.677, 11.537], [-11.456, 4.3, 11.58], [-3.904, 8.801, 13.037], [-1.949, 5.49, 13.507], [-3.864, 1.959, 13.546], [-11.848, 9.425, 13.65], [-0.53, 2.356, 13.688], [-7.383, 7.441, 13.695], [-5.423, 4.785, 13.715], [-8.963, 3.441, 13.728], [-10.332, 6.578, 13.854], [-6.794, 0.679, 13.858], [-4.602, 6.629, 15.266], [-6.249, 2.754, 15.293], [-1.14, 0.609, 15.399], [-11.212, 4.649, 15.424], [-9.531, 8.665, 15.434], [-1.682, 3.128, 15.993], [-2.582, 8.107, 15.972], [-5.097, 9.103, 16.029], [-11.648, 7.142, 16.061], [-8.175, 1.129, 16.074], [-5.595, 0.163, 16.075], [-6.642, 5.16, 16.108], [-10.709, 2.104, 16.116], [-9.139, 6.087, 16.126], [-4.158, 4.143, 16.095], [-2.121, 5.616, 16.766], [-3.614, 1.632, 16.785], [-12.116, 9.623, 16.836], [-7.12, 7.635, 16.856], [-8.639, 3.608, 16.873], [-6.127, 2.616, 18.399], [-11.162, 4.609, 18.44], [-4.606, 6.62, 18.4], [-9.613, 8.62, 18.44], [-1.152, 0.627, 18.449], [-9.417, 1.612, 18.423], [-2.88, 3.626, 18.396], [-7.897, 5.624, 18.431], [-12.925, 7.619, 18.368], [-6.303, 9.624, 18.383], [-8.635, 3.612, 19.947], [-2.118, 5.626, 19.946], [-7.102, 7.622, 19.945], [-12.11, 9.608, 19.942], [-3.651, 1.63, 19.964], [-8.159, 1.117, 20.733], [-1.626, 3.124, 20.718], [-6.624, 5.117, 20.721], [-11.629, 7.114, 20.71], [-5.09, 9.119, 20.715], [-5.662, 0.119, 20.718], [-10.66, 2.119, 20.731], [-4.128, 4.122, 20.724], [-9.128, 6.114, 20.737], [-2.587, 8.114, 20.717], [-6.143, 2.616, 21.491], [-11.138, 4.627, 21.522], [-4.609, 6.614, 21.493], [-9.596, 8.614, 21.51], [-1.145, 0.625, 21.519], [-3.66, 1.631, 23.05], [-8.632, 3.619, 23.039], [-2.106, 5.618, 23.032], [-7.114, 7.619, 23.039], [-12.09, 9.601, 23.024], [-6.933, 0.631, 23.059], [-11.9, 2.619, 23.029], [-5.39, 4.601, 23.041], [-10.37, 6.635, 23.062], [-3.834, 8.608, 23.017]]}, "structure_relaxed_in_r2scan": {"lattice_angstrom": [[-1.923, 9.993, 0.0], [-11.539, 0.0, 0.0], [1.197, -2.466, 41.561]], "species": ["Zn", "Zn", "Zn", "Zn", "Zn", "Zn", "Zn", "Zn", "Zn", "Zn", "Zn", "Zn", "Zn", "Zn", "Zn", "Zn", "Zn", "Zn", "Zn", "Zn", "La", "Zn", "La", "Zn", "La", "Zn", "Zn", "Zn", "La", "La", "Si", "Si", "Si", "Si", "Si", "Si", "Si", "Si", "Si", "Si", "Si", "Si", "Si", "Si", "Si", "Si", "Si", "Si", "Si", "Si", "Si", "Si", "Si", "Si", "Si", "Si", "Si", "Si", "Si", "Si", "Si", "Si", "Si", "Si", "Si", "Si", "Si", "Si", "Si", "Si", "Si", "Si", "Si", "Si", "Si", "Si", "Si", "Si", "Si", "Si", "Si", "Si", "Si", "Si", "Si", "Si", "Si", "Si", "Si", "Si", "Si", "Si", "Si", "Si", "Si", "Si", "Si", "Si", "Si", "Si", "Si", "Si", "Si", "Si", "Si", "Si", "Si", "Si", "Si", "Si", "Si", "Si", "Si", "Si", "Si", "Si", "Si", "Si", "Si", "Si", "Si", "Si", "Si", "Si", "Si", "Si", "Si", "Si", "Si", "Si", "Si", "Si", "Si", "Si", "Si", "Si", "Si", "Si", "Si", "Si", "Si", "Si", "Si", "Si", "Si", "Si", "Si", "Si", "Si", "Si", "Si", "Si", "Si", "Si", "Si", "Si", "Si", "Si", "Si", "Si", "Si", "Si", "Si", "Si", "Si", "Si", "Si", "Si", "Si", "Si", "Si", "Si", "Si", "Si", "La", "La", "La", "La", "Zn", "La", "Zn", "La", "Zn", "Zn", "Zn", "Zn", "Zn", "Zn", "Zn", "Zn", "Zn", "Zn", "Zn", "Zn", "Zn", "Zn", "Zn", "Zn", "Zn", "Zn", "Zn", "Zn", "Zn", "Zn", "La", "La", "La", "La", "La", "Zn", "Zn", "Zn", "Zn", "Zn", "Zn", "Zn", "Zn", "Zn", "Zn", "Zn", "Zn", "Zn", "Zn", "Zn", "Zn", "Zn", "Zn", "Zn", "Zn", "Zn", "Zn", "Zn", "Zn", "Zn", "La", "La", "La", "La", "La", "Zn", "Zn", "Zn", "Zn", "Zn"], "cartesian_positions_angstrom": [[-2.358, 3.096, -16.876], [-5.807, 9.095, -16.848], [-12.346, 7.091, -16.838], [-8.875, 1.072, -16.768], [-7.338, 5.082, -16.764], [-4.358, 1.599, -16.119], [-6.873, 2.599, -16.082], [-2.825, 5.555, -16.066], [-11.846, 4.608, -16.001], [-5.333, 6.578, -16.056], [-1.894, 0.589, -15.99], [-7.754, 7.611, -16.048], [-10.314, 8.603, -16.019], [-9.329, 3.558, -15.931], [-12.84, 9.524, -15.939], [-11.338, 2.034, -15.405], [-9.722, 6.127, -15.377], [-6.421, 0.19, -15.316], [-3.3, 7.968, -15.272], [-4.883, 4.076, -15.302], [-2.241, 3.16, -13.763], [-10.63, 4.122, -13.706], [-12.185, 7.018, -13.705], [-8.93, 8.184, -13.767], [-5.812, 9.2, -13.735], [-2.709, 10.001, -13.642], [-5.557, 2.124, -13.688], [-4.156, 5.955, -13.626], [-7.432, 4.966, -13.599], [-8.98, 0.969, -13.572], [-11.546, 2.211, -11.586], [-9.756, 5.47, -11.553], [-4.008, 2.096, -11.491], [-2.056, 5.487, -11.472], [-3.765, 8.976, -11.445], [-7.563, 2.355, -11.414], [-7.858, 8.771, -11.475], [-5.612, 5.696, -11.393], [-11.575, 8.914, -11.382], [-9.646, 3.304, -10.637], [-7.761, 6.585, -10.654], [-1.984, 3.24, -10.646], [-11.527, 0.076, -10.533], [-11.605, 6.626, -10.611], [-5.843, 9.904, -10.618], [-7.7, 0.054, -10.593], [-5.698, 3.445, -10.548], [-3.771, 6.785, -10.512], [-9.631, 3.301, -8.264], [-1.95, 3.293, -8.276], [-7.723, 6.606, -8.28], [-11.551, 0.017, -8.198], [-11.56, 6.644, -8.254], [-5.807, 9.946, -8.257], [-7.709, 0.016, -8.242], [-5.767, 3.355, -8.208], [-3.841, 6.69, -8.186], [-11.556, 4.414, -7.481], [-9.624, 7.762, -7.486], [-1.96, 1.085, -7.461], [-5.777, 1.113, -7.466], [-7.721, 4.416, -7.453], [-9.628, 1.109, -7.44], [-5.808, 7.739, -7.461], [-3.838, 4.451, -7.455], [-1.918, 7.787, -7.442], [-7.693, 4.442, -5.104], [-9.616, 7.773, -5.104], [-9.616, 1.11, -5.104], [-3.846, 4.442, -5.104], [-5.77, 7.773, -5.104], [-5.77, 1.11, -5.104], [-11.539, 4.442, -5.104], [-1.923, 7.773, -5.104], [-1.923, 1.11, -5.104], [-5.77, 5.552, -4.318], [-7.693, 8.883, -4.318], [-7.693, 2.221, -4.318], [-1.923, 5.552, -4.318], [-3.846, 8.883, -4.318], [-3.846, 2.221, -4.318], [-9.616, 5.552, -4.318], [-11.539, 8.883, -4.318], [-11.539, 2.221, -4.318], [-5.77, 5.552, -1.963], [-7.693, 8.883, -1.963], [-7.693, 2.221, -1.963], [-1.923, 5.552, -1.963], [-3.846, 8.883, -1.963], [-3.846, 2.221, -1.963], [-9.616, 5.552, -1.963], [-11.539, 8.883, -1.963], [-11.539, 2.221, -1.963], [-3.846, 6.662, -1.178], [-5.77, 9.993, -1.178], [-5.77, 3.331, -1.178], [-11.539, 6.662, -1.178], [-1.923, 9.993, -1.178], [-1.923, 3.331, -1.178], [-7.693, 6.662, -1.178], [-9.616, 9.993, -1.178], [-9.616, 3.331, -1.178], [-3.846, 6.662, 1.178], [-5.77, 9.993, 1.178], [-5.77, 3.331, 1.178], [-11.539, 6.662, 1.178], [-1.923, 9.993, 1.178], [-1.923, 3.331, 1.178], [-7.693, 6.662, 1.178], [-9.616, 9.993, 1.178], [-9.616, 3.331, 1.178], [-1.923, 7.773, 1.963], [-1.923, 1.11, 1.963], [-3.846, 4.442, 1.963], [-9.616, 7.773, 1.963], [-9.616, 1.11, 1.963], [-11.539, 4.442, 1.963], [-5.77, 7.773, 1.963], [-5.77, 1.11, 1.963], [-7.693, 4.442, 1.963], [-1.923, 7.773, 4.318], [-1.923, 1.11, 4.318], [-3.846, 4.442, 4.318], [-9.616, 7.773, 4.318], [-9.616, 1.11, 4.318], [-11.539, 4.442, 4.318], [-5.77, 7.773, 4.318], [-5.77, 1.11, 4.318], [-7.693, 4.442, 4.318], [-11.539, 8.883, 5.104], [-11.539, 2.221, 5.104], [-1.923, 5.552, 5.104], [-7.693, 8.883, 5.104], [-7.693, 2.221, 5.104], [-9.616, 5.552, 5.104], [-3.846, 8.883, 5.104], [-3.846, 2.221, 5.104], [-5.77, 5.552, 5.104], [-9.62, 5.558, 7.428], [-1.918, 5.549, 7.438], [-7.697, 8.917, 7.446], [-3.838, 2.242, 7.446], [-11.543, 8.87, 7.458], [-7.693, 2.2, 7.465], [-5.773, 5.541, 7.469], [-3.851, 8.89, 7.476], [-11.536, 2.233, 7.479], [-7.709, 6.693, 8.169], [-9.597, 3.356, 8.232], [-3.832, 6.649, 8.227], [-11.54, 6.641, 8.22], [-13.456, 9.993, 8.25], [-5.771, 3.308, 8.242], [-3.85, 0.037, 8.23], [-9.634, 9.969, 8.263], [-1.927, 3.353, 8.252], [-7.772, 6.725, 10.492], [-9.532, 3.456, 10.575], [-3.826, 6.611, 10.576], [-11.485, 6.536, 10.572], [-5.806, 3.274, 10.598], [-11.485, 0.051, 10.609], [-3.87, 0.073, 10.581], [-9.686, 9.933, 10.628], [-1.908, 3.404, 10.623], [-5.798, 7.78, 11.161], [-1.81, 7.726, 11.349], [-1.879, 1.203, 11.371], [-9.562, 1.261, 11.422], [-7.549, 4.614, 11.44], [-3.94, 4.397, 11.5], [-5.882, 1.04, 11.503], [-9.7, 7.699, 11.541], [-11.482, 4.365, 11.577], [-3.899, 8.804, 13.033], [-2.026, 5.505, 13.69], [-3.832, 1.873, 13.733], [-11.929, 9.461, 13.743], [-0.587, 2.418, 13.774], [-7.373, 7.38, 13.711], [-5.361, 4.714, 13.786], [-8.991, 3.435, 13.728], [-10.364, 6.57, 13.829], [-6.823, 0.692, 13.841], [-4.647, 6.641, 15.32], [-6.315, 2.755, 15.334], [-1.136, 0.589, 15.451], [-11.205, 4.639, 15.513], [-9.538, 8.67, 15.431], [-1.693, 3.135, 16.032], [-2.585, 8.085, 16.014], [-5.099, 9.103, 16.055], [-11.642, 7.139, 16.063], [-8.196, 1.128, 16.109], [-5.586, 0.148, 16.078], [-6.652, 5.149, 16.156], [-10.695, 2.086, 16.138], [-9.125, 6.073, 16.108], [-4.147, 4.134, 16.153], [-2.12, 5.622, 16.858], [-3.606, 1.612, 16.871], [-12.134, 9.609, 16.889], [-7.103, 7.62, 16.843], [-8.639, 3.59, 16.896], [-6.106, 2.611, 18.47], [-11.148, 4.612, 18.537], [-4.603, 6.619, 18.488], [-9.596, 8.596, 18.472], [-1.134, 0.635, 18.537], [-9.41, 1.613, 18.501], [-2.89, 3.638, 18.481], [-7.889, 5.614, 18.501], [-12.914, 7.616, 18.451], [-6.312, 9.608, 18.449], [-8.617, 3.599, 20.03], [-2.112, 5.633, 20.049], [-7.106, 7.608, 20.028], [-12.086, 9.598, 20.024], [-3.646, 1.625, 20.044], [-8.159, 1.111, 20.818], [-1.63, 3.133, 20.806], [-6.622, 5.116, 20.818], [-11.633, 7.115, 20.804], [-5.09, 9.114, 20.784], [-5.659, 0.112, 20.78], [-10.662, 2.127, 20.82], [-4.12, 4.119, 20.836], [-9.133, 6.108, 20.802], [-2.588, 8.127, 20.819], [-6.154, 2.61, 21.558], [-11.145, 4.631, 21.627], [-4.606, 6.616, 21.575], [-9.612, 8.612, 21.563], [-1.145, 0.633, 21.605], [-3.668, 1.628, 23.125], [-8.631, 3.602, 23.133], [-2.115, 5.644, 23.15], [-7.116, 7.611, 23.117], [-12.103, 9.612, 23.127], [-6.949, 0.629, 23.144], [-11.895, 2.619, 23.137], [-5.39, 4.613, 23.135], [-10.373, 6.636, 23.15], [-3.832, 8.611, 23.125]]}}, {"contact_face": "(10-10)", "contact_strains_percent": [4.8, -6.2], "area_angstrom2": 89.7, "formula": "La17Si113Zn61", "electron_barrier_eV": 0.38, "hole_barrier_eV": 0.74, "interface_energy_J_per_m2": 0.41, "k_mesh": [4, 4, 1], "largest_force_eV_per_angstrom": 0.096, "relaxation_settled": true, "thickest_mixed_layer_angstrom": 0.2, "contact_atoms": 78, "contact_atoms_over_3.6_angstrom_from_the_semiconductors": 60, "structure_from_the_learned_potential": {"lattice_angstrom": [[-1.923, 9.993, 0.0], [-7.693, -6.662, 0.0], [0.788, 5.545, 41.791]], "species": ["Zn", "Zn", "Zn", "Zn", "Zn", "Zn", "Zn", "Zn", "Zn", "Zn", "Zn", "Zn", "Zn", "Zn", "Zn", "Zn", "Zn", "Zn", "La", "La", "La", "La", "La", "Zn", "Si", "Si", "Si", "Si", "Si", "Si", "Si", "Si", "Si", "Si", "Si", "Si", "Si", "Si", "Si", "Si", "Si", "Si", "Si", "Si", "Si", "Si", "Si", "Si", "Si", "Si", "Si", "Si", "Si", "Si", "Si", "Si", "Si", "Si", "Si", "Si", "Si", "Si", "Si", "Si", "Si", "Si", "Si", "Si", "Si", "Si", "Si", "Si", "Si", "Si", "Si", "Si", "Si", "Si", "Si", "Si", "Si", "Si", "Si", "Si", "Si", "Si", "Si", "Si", "Si", "Si", "Si", "Si", "Si", "Si", "Si", "Si", "Si", "Si", "Si", "Si", "Si", "Si", "Si", "Si", "Si", "Si", "Si", "Si", "Si", "Si", "Si", "Si", "Si", "Si", "Si", "Si", "Si", "Si", "Si", "Si", "Si", "Si", "Si", "Si", "Si", "Si", "Si", "Si", "Si", "Si", "Si", "Si", "Si", "Si", "Si", "Si", "Zn", "La", "La", "La", "Zn", "Zn", "La", "Si", "Zn", "Zn", "Zn", "Zn", "Zn", "Zn", "Zn", "Zn", "Zn", "Zn", "Zn", "Zn", "Zn", "Zn", "Zn", "La", "La", "La", "La", "Zn", "Zn", "Zn", "Zn", "Zn", "Zn", "Zn", "Zn", "Zn", "Zn", "Zn", "Zn", "Zn", "Zn", "Zn", "Zn", "Zn", "Zn", "Zn", "Zn", "La", "La", "La", "La", "Zn", "Zn", "Zn", "Zn"], "cartesian_positions_angstrom": [[-4.232, 6.908, -17.079], [-6.601, -3.933, -16.979], [-7.683, 1.084, -16.909], [-5.756, 2.819, -16.709], [-3.303, 1.908, -16.562], [-0.85, 1.025, -16.562], [-4.691, -2.24, -16.446], [-1.874, 6.047, -16.349], [-5.279, 0.31, -16.279], [-1.298, 3.523, -16.256], [-2.377, 8.584, -16.164], [-6.107, 5.244, -16.194], [-7.094, -1.494, -15.773], [-2.9, -0.631, -15.666], [-3.695, 4.34, -15.624], [-8.172, 3.602, -15.555], [-4.864, -0.728, -13.974], [-1.838, 4.619, -13.954], [-4.088, 6.948, -13.84], [-6.204, -3.567, -13.793], [-7.802, 0.487, -13.756], [-5.635, 3.206, -13.605], [-2.117, 1.283, -13.452], [-8.876, 3.384, -13.157], [-5.727, -1.101, -11.613], [-1.92, 5.529, -11.596], [-5.806, 5.57, -11.562], [-1.854, -1.092, -11.452], [-7.675, -4.552, -11.355], [-3.903, 2.244, -11.331], [-7.669, 2.274, -11.276], [-7.678, -0.03, -10.677], [-3.853, 6.649, -10.668], [-5.771, -3.309, -10.646], [-1.918, 3.326, -10.645], [-3.828, -0.018, -10.634], [-5.76, 3.424, -10.502], [-1.941, 9.952, -10.426], [-7.683, -0.012, -8.296], [-3.84, 6.657, -8.29], [-5.766, -3.313, -8.276], [-3.835, -0.008, -8.269], [-1.905, 3.328, -8.271], [-5.761, 3.352, -8.182], [-1.928, 9.988, -8.122], [-5.762, 1.099, -7.479], [-3.835, -2.222, -7.476], [-7.687, -2.22, -7.472], [-3.817, 4.448, -7.462], [-1.915, 7.744, -7.464], [-1.941, 1.121, -7.452], [-7.69, 4.467, -7.446], [-7.693, -2.221, -5.104], [-1.923, 7.773, -5.104], [-5.77, 1.11, -5.104], [-7.693, 4.442, -5.104], [-1.923, 1.11, -5.104], [-3.846, 4.442, -5.104], [-3.846, -2.221, -5.104], [-5.77, -1.11, -4.318], [-7.693, 2.221, -4.318], [-3.846, 2.221, -4.318], [-5.77, 5.552, -4.318], [-7.693, -4.442, -4.318], [-1.923, 5.552, -4.318], [-1.923, -1.11, -4.318], [-5.77, -1.11, -1.963], [-7.693, 2.221, -1.963], [-3.846, 2.221, -1.963], [-5.77, 5.552, -1.963], [-7.693, -4.442, -1.963], [-1.923, 5.552, -1.963], [-1.923, -1.11, -1.963], [-3.846, 0.0, -1.178], [-5.77, 3.331, -1.178], [-1.923, 3.331, -1.178], [-3.846, 6.662, -1.178], [-5.77, -3.331, -1.178], [-7.693, 0.0, -1.178], [-1.923, 9.993, -1.178], [-3.846, 0.0, 1.178], [-5.77, 3.331, 1.178], [-1.923, 3.331, 1.178], [-3.846, 6.662, 1.178], [-5.77, -3.331, 1.178], [-7.693, 0.0, 1.178], [-1.923, 9.993, 1.178], [-1.923, 1.11, 1.963], [-3.846, 4.442, 1.963], [-7.693, -2.221, 1.963], [-1.923, 7.773, 1.963], [-3.846, -2.221, 1.963], [-5.77, 1.11, 1.963], [-7.693, 4.442, 1.963], [-1.923, 1.11, 4.318], [-3.846, 4.442, 4.318], [-7.693, -2.221, 4.318], [-1.923, 7.773, 4.318], [-3.846, -2.221, 4.318], [-5.77, 1.11, 4.318], [-7.693, 4.442, 4.318], [-7.693, -4.442, 5.104], [-1.923, 5.552, 5.104], [-5.77, -1.11, 5.104], [-7.693, 2.221, 5.104], [-1.923, -1.11, 5.104], [-3.846, 2.221, 5.104], [-5.77, 5.552, 5.104], [-5.783, -1.125, 7.442], [-1.91, 5.567, 7.453], [-5.749, 5.565, 7.46], [-1.942, -1.134, 7.463], [-7.69, -4.438, 7.47], [-7.715, 2.195, 7.467], [-3.863, 2.222, 7.476], [-1.927, 3.358, 8.218], [-3.876, -0.022, 8.214], [-5.814, 3.346, 8.223], [-0.029, -0.011, 8.231], [-5.749, -3.331, 8.239], [-7.676, -0.027, 8.282], [-3.815, 6.648, 8.29], [-3.901, -0.005, 10.555], [-1.962, 3.386, 10.563], [-5.944, 3.401, 10.564], [-0.076, 0.014, 10.58], [-5.688, -3.332, 10.598], [-7.6, -0.03, 10.666], [-3.762, 6.616, 10.682], [-2.059, 1.184, 11.298], [-5.728, 1.239, 11.435], [-7.621, -2.325, 11.443], [-3.986, 4.35, 11.448], [-3.742, -2.226, 11.461], [-1.798, 7.77, 11.471], [-7.894, 4.518, 11.55], [-3.248, 1.894, 13.463], [-2.01, 5.106, 13.495], [-5.649, -0.819, 13.52], [-0.8, -0.132, 13.631], [-7.042, -3.829, 13.634], [-4.938, 7.112, 13.746], [-6.103, 3.442, 13.761], [-8.274, 1.121, 13.761], [-4.971, -3.503, 15.216], [-1.474, 2.481, 15.261], [-2.579, 7.419, 15.373], [-3.559, 0.789, 15.8], [-4.458, 5.729, 15.906], [-7.29, -2.561, 16.035], [-6.833, -5.076, 16.064], [-3.021, -1.712, 16.035], [-7.757, -0.039, 16.059], [-8.248, 2.417, 16.097], [-3.89, 3.234, 16.086], [-2.022, 4.944, 16.65], [-5.374, -0.922, 16.632], [-1.099, -0.047, 16.711], [-6.354, 4.162, 16.739], [-1.522, 2.457, 18.373], [-2.528, 7.429, 18.372], [-5.845, 1.609, 18.211], [-4.915, -3.365, 18.377], [-8.523, 3.68, 18.402], [-7.562, -1.325, 18.374], [-3.234, -0.444, 18.324], [-4.17, 4.544, 18.365], [-1.062, -0.052, 20.007], [-2.021, 4.943, 20.021], [-5.392, -0.844, 19.972], [-6.334, 4.081, 19.953], [-6.833, -5.041, 20.728], [-7.784, -0.04, 20.678], [-3.454, 0.788, 20.693], [-4.443, 5.777, 20.714], [-7.316, -2.543, 20.75], [-8.258, 2.455, 20.729], [-3.937, 3.281, 20.732], [-2.998, -1.715, 20.682], [-1.542, 2.455, 21.486], [-2.5, 7.456, 21.392], [-5.846, 1.618, 21.366], [-4.922, -3.374, 21.427], [-2.051, 5.031, 23.084], [-1.019, -0.105, 23.084], [-6.355, 4.123, 23.041], [-5.41, -0.879, 23.062], [-7.069, -3.791, 23.109], [-8.016, 1.208, 23.038], [-3.693, 1.956, 23.095], [-4.667, 6.998, 23.018]]}, "structure_relaxed_in_r2scan": {"lattice_angstrom": [[-1.923, 9.993, 0.0], [-7.693, -6.662, 0.0], [0.812, 5.519, 41.931]], "species": ["Zn", "Zn", "Zn", "Zn", "Zn", "Zn", "Zn", "Zn", "Zn", "Zn", "Zn", "Zn", "Zn", "Zn", "Zn", "Zn", "Zn", "Zn", "La", "La", "La", "La", "La", "Zn", "Si", "Si", "Si", "Si", "Si", "Si", "Si", "Si", "Si", "Si", "Si", "Si", "Si", "Si", "Si", "Si", "Si", "Si", "Si", "Si", "Si", "Si", "Si", "Si", "Si", "Si", "Si", "Si", "Si", "Si", "Si", "Si", "Si", "Si", "Si", "Si", "Si", "Si", "Si", "Si", "Si", "Si", "Si", "Si", "Si", "Si", "Si", "Si", "Si", "Si", "Si", "Si", "Si", "Si", "Si", "Si", "Si", "Si", "Si", "Si", "Si", "Si", "Si", "Si", "Si", "Si", "Si", "Si", "Si", "Si", "Si", "Si", "Si", "Si", "Si", "Si", "Si", "Si", "Si", "Si", "Si", "Si", "Si", "Si", "Si", "Si", "Si", "Si", "Si", "Si", "Si", "Si", "Si", "Si", "Si", "Si", "Si", "Si", "Si", "Si", "Si", "Si", "Si", "Si", "Si", "Si", "Si", "Si", "Si", "Si", "Si", "Si", "Zn", "La", "La", "La", "Zn", "Zn", "La", "Si", "Zn", "Zn", "Zn", "Zn", "Zn", "Zn", "Zn", "Zn", "Zn", "Zn", "Zn", "Zn", "Zn", "Zn", "Zn", "La", "La", "La", "La", "Zn", "Zn", "Zn", "Zn", "Zn", "Zn", "Zn", "Zn", "Zn", "Zn", "Zn", "Zn", "Zn", "Zn", "Zn", "Zn", "Zn", "Zn", "Zn", "Zn", "La", "La", "La", "La", "Zn", "Zn", "Zn", "Zn"], "cartesian_positions_angstrom": [[-4.232, 6.922, -17.112], [-6.578, -3.941, -16.971], [-7.679, 1.106, -16.878], [-5.76, 2.844, -16.775], [-3.295, 1.918, -16.619], [-0.839, 1.033, -16.615], [-4.686, -2.243, -16.45], [-1.87, 6.061, -16.359], [-5.284, 0.33, -16.295], [-1.286, 3.518, -16.286], [-2.37, 8.581, -16.234], [-6.107, 5.265, -16.182], [-7.086, -1.502, -15.791], [-2.881, -0.634, -15.71], [-3.702, 4.352, -15.656], [-8.157, 3.582, -15.611], [-4.848, -0.71, -13.988], [-1.85, 4.596, -13.966], [-4.087, 6.957, -13.886], [-6.196, -3.569, -13.788], [-7.826, 0.462, -13.742], [-5.639, 3.164, -13.637], [-2.144, 1.311, -13.546], [-8.869, 3.386, -13.192], [-5.714, -1.097, -11.622], [-1.938, 5.508, -11.596], [-5.815, 5.584, -11.558], [-1.832, -1.062, -11.45], [-7.717, -4.566, -11.342], [-3.901, 2.216, -11.318], [-7.687, 2.281, -11.268], [-7.681, -0.043, -10.666], [-3.85, 6.666, -10.676], [-5.794, -3.315, -10.639], [-1.93, 3.327, -10.625], [-3.831, -0.043, -10.611], [-5.766, 3.423, -10.508], [-1.929, 9.954, -10.386], [-7.686, -0.012, -8.289], [-3.848, 6.66, -8.295], [-5.778, -3.319, -8.271], [-3.842, -0.015, -8.256], [-1.913, 3.33, -8.261], [-5.759, 3.346, -8.181], [-1.924, 9.983, -8.094], [-5.764, 1.097, -7.474], [-3.842, -2.228, -7.474], [-7.692, -2.22, -7.467], [-3.823, 4.452, -7.461], [-1.919, 7.738, -7.458], [-1.942, 1.117, -7.444], [-7.685, 4.463, -7.442], [-7.693, -2.221, -5.104], [-1.923, 7.773, -5.104], [-5.77, 1.11, -5.104], [-7.693, 4.442, -5.104], [-1.923, 1.11, -5.104], [-3.846, 4.442, -5.104], [-3.846, -2.221, -5.104], [-5.77, -1.11, -4.318], [-7.693, 2.221, -4.318], [-3.846, 2.221, -4.318], [-5.77, 5.552, -4.318], [-7.693, -4.442, -4.318], [-1.923, 5.552, -4.318], [-1.923, -1.11, -4.318], [-5.77, -1.11, -1.963], [-7.693, 2.221, -1.963], [-3.846, 2.221, -1.963], [-5.77, 5.552, -1.963], [-7.693, -4.442, -1.963], [-1.923, 5.552, -1.963], [-1.923, -1.11, -1.963], [-3.846, 0.0, -1.178], [-5.77, 3.331, -1.178], [-1.923, 3.331, -1.178], [-3.846, 6.662, -1.178], [-5.77, -3.331, -1.178], [-7.693, 0.0, -1.178], [-1.923, 9.993, -1.178], [-3.846, 0.0, 1.178], [-5.77, 3.331, 1.178], [-1.923, 3.331, 1.178], [-3.846, 6.662, 1.178], [-5.77, -3.331, 1.178], [-7.693, 0.0, 1.178], [-1.923, 9.993, 1.178], [-1.923, 1.11, 1.963], [-3.846, 4.442, 1.963], [-7.693, -2.221, 1.963], [-1.923, 7.773, 1.963], [-3.846, -2.221, 1.963], [-5.77, 1.11, 1.963], [-7.693, 4.442, 1.963], [-1.923, 1.11, 4.318], [-3.846, 4.442, 4.318], [-7.693, -2.221, 4.318], [-1.923, 7.773, 4.318], [-3.846, -2.221, 4.318], [-5.77, 1.11, 4.318], [-7.693, 4.442, 4.318], [-7.693, -4.442, 5.104], [-1.923, 5.552, 5.104], [-5.77, -1.11, 5.104], [-7.693, 2.221, 5.104], [-1.923, -1.11, 5.104], [-3.846, 2.221, 5.104], [-5.77, 5.552, 5.104], [-5.788, -1.114, 7.432], [-1.919, 5.574, 7.445], [-5.756, 5.57, 7.452], [-1.948, -1.12, 7.452], [-7.7, -4.433, 7.467], [-7.72, 2.211, 7.464], [-3.867, 2.23, 7.47], [-1.933, 3.366, 8.216], [-3.88, -0.012, 8.194], [-5.813, 3.352, 8.215], [-0.038, -0.004, 8.23], [-5.757, -3.325, 8.216], [-7.685, -0.011, 8.258], [-3.825, 6.664, 8.266], [-3.91, 0.026, 10.521], [-1.966, 3.4, 10.556], [-5.932, 3.414, 10.555], [-0.088, 0.044, 10.576], [-5.693, -3.316, 10.562], [-7.623, 0.003, 10.622], [-3.792, 6.664, 10.64], [-2.09, 1.208, 11.323], [-5.753, 1.234, 11.399], [-7.608, -2.287, 11.421], [-3.986, 4.424, 11.428], [-3.76, -2.192, 11.444], [-1.808, 7.784, 11.469], [-7.886, 4.545, 11.509], [-3.26, 1.82, 13.544], [-1.964, 5.002, 13.535], [-5.571, -0.748, 13.617], [-0.769, -0.112, 13.654], [-6.984, -3.817, 13.661], [-4.958, 7.119, 13.73], [-6.116, 3.472, 13.754], [-8.275, 1.087, 13.762], [-4.948, -3.513, 15.267], [-1.434, 2.467, 15.295], [-2.572, 7.39, 15.36], [-3.501, 0.772, 15.902], [-4.449, 5.696, 15.909], [-7.269, -2.562, 16.067], [-6.795, -5.111, 16.054], [-2.989, -1.721, 16.046], [-7.774, -0.068, 16.055], [-8.234, 2.399, 16.078], [-3.866, 3.224, 16.048], [-2.008, 4.921, 16.644], [-5.35, -0.956, 16.666], [-1.067, -0.06, 16.707], [-6.33, 4.158, 16.735], [-1.515, 2.452, 18.418], [-2.544, 7.411, 18.404], [-5.844, 1.588, 18.197], [-4.89, -3.38, 18.444], [-8.507, 3.689, 18.442], [-7.546, -1.333, 18.411], [-3.222, -0.477, 18.353], [-4.162, 4.53, 18.388], [-1.061, -0.063, 20.078], [-2.026, 4.93, 20.102], [-5.388, -0.833, 20.022], [-6.331, 4.053, 20.021], [-6.834, -5.049, 20.795], [-7.785, -0.051, 20.702], [-3.442, 0.779, 20.74], [-4.44, 5.764, 20.79], [-7.324, -2.553, 20.801], [-8.263, 2.445, 20.802], [-3.932, 3.272, 20.76], [-3.001, -1.729, 20.723], [-1.546, 2.439, 21.532], [-2.513, 7.45, 21.43], [-5.838, 1.614, 21.36], [-4.928, -3.388, 21.469], [-2.06, 5.029, 23.157], [-1.026, -0.12, 23.163], [-6.36, 4.101, 23.122], [-5.414, -0.881, 23.095], [-7.07, -3.782, 23.181], [-8.006, 1.191, 23.102], [-3.679, 1.971, 23.168], [-4.698, 7.0, 23.086]]}}, {"contact_face": "(10-11)", "contact_strains_percent": [3.2, -3.2], "area_angstrom2": 102.5, "formula": "La15Si129Zn65", "electron_barrier_eV": 0.48, "hole_barrier_eV": 0.64, "interface_energy_J_per_m2": 0.6, "k_mesh": [4, 2, 1], "largest_force_eV_per_angstrom": 0.083, "relaxation_settled": true, "thickest_mixed_layer_angstrom": 0.2, "contact_atoms": 80, "contact_atoms_over_3.6_angstrom_from_the_semiconductors": 55, "structure_from_the_learned_potential": {"lattice_angstrom": [[0.0, 6.662, 0.0], [-15.386, 0.0, 0.0], [-1.785, 0.843, 39.529]], "species": ["Zn", "Zn", "Zn", "Zn", "Zn", "Zn", "La", "La", "La", "Zn", "Zn", "Zn", "Zn", "Zn", "Zn", "Zn", "Zn", "Zn", "Zn", "Si", "Zn", "La", "La", "Zn", "Zn", "La", "Zn", "Si", "Si", "Si", "Si", "Si", "Si", "Si", "Si", "Si", "Si", "Si", "Si", "Si", "Si", "Si", "Si", "Si", "Si", "Si", "Si", "Si", "Si", "Si", "Si", "Si", "Si", "Si", "Si", "Si", "Si", "Si", "Si", "Si", "Si", "Si", "Si", "Si", "Si", "Si", "Si", "Si", "Si", "Si", "Si", "Si", "Si", "Si", "Si", "Si", "Si", "Si", "Si", "Si", "Si", "Si", "Si", "Si", "Si", "Si", "Si", "Si", "Si", "Si", "Si", "Si", "Si", "Si", "Si", "Si", "Si", "Si", "Si", "Si", "Si", "Si", "Si", "Si", "Si", "Si", "Si", "Si", "Si", "Si", "Si", "Si", "Si", "Si", "Si", "Si", "Si", "Si", "Si", "Si", "Si", "Si", "Si", "Si", "Si", "Si", "Si", "Si", "Si", "Si", "Si", "Si", "Si", "Si", "Si", "Si", "Si", "Si", "Si", "Si", "Si", "Si", "Si", "Si", "Si", "Si", "Si", "Si", "Si", "Si", "Si", "Si", "Si", "Si", "Si", "Zn", "La", "La", "Zn", "Zn", "La", "Zn", "Zn", "Zn", "Zn", "Zn", "Zn", "Zn", "Zn", "Zn", "Zn", "Zn", "Zn", "La", "Zn", "Zn", "La", "La", "Zn", "Zn", "Zn", "Zn", "Zn", "Zn", "Zn", "Zn", "Zn", "Zn", "Zn", "Zn", "Zn", "Zn", "Zn", "Zn", "La", "La", "La", "Zn", "Zn", "Zn", "Zn", "Zn", "Zn", "Zn", "Zn", "Zn", "Zn", "Zn", "Zn"], "cartesian_positions_angstrom": [[-10.04, 6.35, -16.66], [-7.523, 0.784, -16.72], [-12.665, 5.248, -16.588], [-15.19, 4.134, -16.602], [-2.454, 2.97, -16.659], [-4.958, 1.881, -16.685], [-7.476, 4.102, -16.658], [-12.701, 2.001, -16.504], [-2.452, 6.346, -16.597], [-0.33, 1.724, -15.726], [-5.407, 6.205, -15.773], [-10.395, 4.058, -15.592], [-14.629, 6.183, -15.015], [-4.392, 3.85, -15.099], [-9.393, 1.778, -14.952], [-8.493, 6.118, -14.556], [-13.558, 4.172, -14.084], [-3.383, 1.626, -14.297], [-6.344, 4.894, -13.796], [-11.576, 2.703, -13.708], [-14.2, 1.722, -13.665], [-11.463, 6.297, -13.634], [-1.331, 3.764, -13.674], [-1.283, 0.295, -13.616], [-3.819, 5.836, -13.601], [-6.318, 1.529, -13.566], [-8.737, 3.808, -13.402], [-3.791, 2.25, -11.667], [-13.524, 5.406, -11.541], [-15.318, 2.121, -11.441], [-5.742, 5.624, -11.512], [-9.554, 5.471, -11.435], [-11.536, 2.206, -11.377], [-1.956, 5.66, -11.44], [-7.839, 2.396, -11.318], [-5.74, 3.384, -10.707], [-11.563, 6.568, -10.636], [-15.355, 6.598, -10.584], [-1.908, 3.344, -10.677], [-7.694, 0.072, -10.678], [-13.468, 3.277, -10.541], [-3.855, 0.104, -10.622], [-9.709, 3.369, -10.416], [-5.74, 3.333, -8.312], [-11.534, 6.647, -8.267], [-15.372, 6.644, -8.236], [-1.918, 3.334, -8.294], [-7.668, 0.023, -8.295], [-13.463, 3.312, -8.209], [-3.848, 0.026, -8.261], [-9.623, 3.338, -8.118], [-3.839, 4.454, -7.488], [-1.914, 1.113, -7.477], [-13.452, 1.092, -7.453], [-7.656, 4.458, -7.478], [-15.387, 4.431, -7.458], [-5.763, 1.13, -7.47], [-9.602, 1.089, -7.46], [-11.556, 4.445, -7.432], [-5.77, 1.11, -5.104], [-7.693, 4.442, -5.104], [-1.923, 1.11, -5.104], [-3.846, 4.442, -5.104], [-13.462, 1.11, -5.104], [0.0, 4.442, -5.104], [-9.616, 1.11, -5.104], [-11.539, 4.442, -5.104], [-3.846, 2.221, -4.318], [-5.77, 5.552, -4.318], [0.0, 2.221, -4.318], [-1.923, 5.552, -4.318], [-11.539, 2.221, -4.318], [-13.462, 5.552, -4.318], [-7.693, 2.221, -4.318], [-9.616, 5.552, -4.318], [-3.846, 2.221, -1.963], [-5.77, 5.552, -1.963], [0.0, 2.221, -1.963], [-1.923, 5.552, -1.963], [-11.539, 2.221, -1.963], [-13.462, 5.552, -1.963], [-7.693, 2.221, -1.963], [-9.616, 5.552, -1.963], [-1.923, 3.331, -1.178], [-3.846, 0.0, -1.178], [-13.462, 3.331, -1.178], [0.0, 6.662, -1.178], [-9.616, 3.331, -1.178], [-11.539, 6.662, -1.178], [-5.77, 3.331, -1.178], [-7.693, 6.662, -1.178], [-1.923, 3.331, 1.178], [-3.846, 6.662, 1.178], [-13.462, 3.331, 1.178], [0.0, 6.662, 1.178], [-9.616, 3.331, 1.178], [-11.539, 6.662, 1.178], [-5.77, 3.331, 1.178], [-7.693, 6.662, 1.178], [0.0, 4.442, 1.963], [-1.923, 1.11, 1.963], [-11.539, 4.442, 1.963], [-13.462, 1.11, 1.963], [-7.693, 4.442, 1.963], [-9.616, 1.11, 1.963], [-3.846, 4.442, 1.963], [-5.77, 1.11, 1.963], [0.0, 4.442, 4.318], [-1.923, 1.11, 4.318], [-11.539, 4.442, 4.318], [-13.462, 1.11, 4.318], [-7.693, 4.442, 4.318], [-9.616, 1.11, 4.318], [-3.846, 4.442, 4.318], [-5.77, 1.11, 4.318], [-13.462, 5.552, 5.104], [0.0, 2.221, 5.104], [-9.616, 5.552, 5.104], [-11.539, 2.221, 5.104], [-5.77, 5.552, 5.104], [-7.693, 2.221, 5.104], [-1.923, 5.552, 5.104], [-3.846, 2.221, 5.104], [-1.894, 5.555, 7.448], [-7.697, 2.196, 7.448], [-3.856, 2.237, 7.448], [-5.8, 5.526, 7.468], [-13.474, 5.566, 7.466], [-9.638, 5.547, 7.474], [-11.562, 2.223, 7.474], [-15.383, 2.234, 7.479], [-3.841, 6.656, 8.115], [-9.612, 3.306, 8.21], [-11.565, 0.004, 8.278], [-7.721, 6.654, 8.269], [-5.791, 3.294, 8.268], [-15.376, 0.019, 8.281], [-1.931, 3.342, 8.26], [-13.473, 3.364, 8.278], [-3.768, 6.637, 10.414], [-9.565, 3.241, 10.553], [-11.576, 6.667, 10.658], [-0.012, 0.032, 10.66], [-1.952, 3.377, 10.625], [-7.722, 6.598, 10.641], [-5.781, 3.242, 10.638], [-13.487, 3.426, 10.662], [-5.654, 0.925, 11.334], [-11.422, 4.392, 11.36], [-3.952, 4.523, 11.397], [-1.96, 1.118, 11.456], [-7.7, 4.364, 11.442], [-13.51, 1.231, 11.501], [-9.69, 1.085, 11.531], [-0.045, 4.499, 11.562], [-5.01, 6.046, 13.442], [-7.428, 1.692, 13.472], [-13.101, 5.61, 13.461], [-10.573, 3.825, 13.651], [-15.323, 1.358, 13.738], [-2.286, 3.543, 13.668], [-12.827, 2.258, 13.77], [-2.391, 0.429, 13.768], [-7.46, 4.91, 13.767], [-10.466, 1.298, 14.046], [-0.45, 5.702, 14.738], [-5.301, 3.725, 14.595], [-9.588, 5.82, 14.943], [-4.454, 1.394, 15.046], [-14.746, 3.413, 15.168], [-3.468, 5.716, 15.649], [-8.669, 3.551, 15.612], [-13.769, 1.078, 15.829], [-11.623, 3.199, 16.573], [-11.605, 6.575, 16.503], [-9.059, 1.149, 16.533], [-6.486, 5.617, 16.629], [-1.344, 1.095, 16.792], [-14.173, 5.451, 16.744], [-6.472, 2.269, 16.611], [-1.327, 4.411, 16.794], [-3.88, 3.389, 16.721], [-14.582, 3.152, 17.77], [-4.361, 1.012, 17.644], [-9.537, 5.431, 17.58], [-13.572, 0.9, 18.331], [-3.335, 5.439, 18.244], [-8.491, 3.195, 18.14], [-12.528, 5.298, 18.734], [-2.325, 3.172, 18.824], [-7.47, 0.953, 18.706], [-10.461, 4.141, 19.758], [-0.204, 1.922, 19.855], [-5.345, 6.382, 19.74], [-10.472, 0.817, 19.739], [-0.185, 5.264, 19.851], [-5.342, 3.041, 19.748], [-13.006, 3.029, 19.833], [-2.778, 0.82, 19.814], [-7.925, 5.271, 19.709], [-13.476, 0.75, 20.89], [-3.254, 5.168, 20.808], [-8.354, 2.934, 20.706], [-12.472, 5.122, 21.348], [-2.233, 2.914, 21.332], [-7.329, 0.677, 21.245], [-11.446, 2.876, 21.939], [-1.198, 0.67, 21.928], [-6.297, 5.087, 21.828]]}, "structure_relaxed_in_r2scan": {"lattice_angstrom": [[0.0, 6.662, 0.0], [-15.386, 0.0, 0.0], [-1.805, 0.882, 39.571]], "species": ["Zn", "Zn", "Zn", "Zn", "Zn", "Zn", "La", "La", "La", "Zn", "Zn", "Zn", "Zn", "Zn", "Zn", "Zn", "Zn", "Zn", "Zn", "Si", "Zn", "La", "La", "Zn", "Zn", "La", "Zn", "Si", "Si", "Si", "Si", "Si", "Si", "Si", "Si", "Si", "Si", "Si", "Si", "Si", "Si", "Si", "Si", "Si", "Si", "Si", "Si", "Si", "Si", "Si", "Si", "Si", "Si", "Si", "Si", "Si", "Si", "Si", "Si", "Si", "Si", "Si", "Si", "Si", "Si", "Si", "Si", "Si", "Si", "Si", "Si", "Si", "Si", "Si", "Si", "Si", "Si", "Si", "Si", "Si", "Si", "Si", "Si", "Si", "Si", "Si", "Si", "Si", "Si", "Si", "Si", "Si", "Si", "Si", "Si", "Si", "Si", "Si", "Si", "Si", "Si", "Si", "Si", "Si", "Si", "Si", "Si", "Si", "Si", "Si", "Si", "Si", "Si", "Si", "Si", "Si", "Si", "Si", "Si", "Si", "Si", "Si", "Si", "Si", "Si", "Si", "Si", "Si", "Si", "Si", "Si", "Si", "Si", "Si", "Si", "Si", "Si", "Si", "Si", "Si", "Si", "Si", "Si", "Si", "Si", "Si", "Si", "Si", "Si", "Si", "Si", "Si", "Si", "Si", "Si", "Zn", "La", "La", "Zn", "Zn", "La", "Zn", "Zn", "Zn", "Zn", "Zn", "Zn", "Zn", "Zn", "Zn", "Zn", "Zn", "Zn", "La", "Zn", "Zn", "La", "La", "Zn", "Zn", "Zn", "Zn", "Zn", "Zn", "Zn", "Zn", "Zn", "Zn", "Zn", "Zn", "Zn", "Zn", "Zn", "Zn", "La", "La", "La", "Zn", "Zn", "Zn", "Zn", "Zn", "Zn", "Zn", "Zn", "Zn", "Zn", "Zn", "Zn"], "cartesian_positions_angstrom": [[-10.087, 6.349, -16.636], [-7.512, 0.776, -16.746], [-12.686, 5.25, -16.586], [-15.21, 4.135, -16.61], [-2.468, 2.948, -16.697], [-4.966, 1.874, -16.708], [-7.47, 4.062, -16.647], [-12.709, 2.001, -16.492], [-2.454, 6.306, -16.714], [-0.35, 1.705, -15.74], [-5.429, 6.212, -15.797], [-10.396, 4.044, -15.565], [-14.664, 6.165, -15.014], [-4.39, 3.839, -15.133], [-9.428, 1.77, -14.968], [-8.487, 6.131, -14.568], [-13.608, 4.185, -13.99], [-3.402, 1.568, -14.4], [-6.336, 4.879, -13.799], [-11.61, 2.732, -13.68], [-14.24, 1.716, -13.67], [-11.491, 6.309, -13.654], [-1.392, 3.738, -13.696], [-1.316, 0.232, -13.663], [-3.834, 5.794, -13.676], [-6.326, 1.556, -13.57], [-8.706, 3.815, -13.437], [-3.803, 2.24, -11.654], [-13.492, 5.439, -11.486], [-15.304, 2.139, -11.429], [-5.736, 5.634, -11.512], [-9.551, 5.478, -11.434], [-11.532, 2.237, -11.356], [-1.919, 5.669, -11.426], [-7.859, 2.393, -11.316], [-5.742, 3.386, -10.706], [-11.542, 6.594, -10.61], [-15.333, 6.618, -10.562], [-1.907, 3.342, -10.678], [-7.698, 0.065, -10.664], [-13.462, 3.292, -10.527], [-3.838, 0.093, -10.617], [-9.708, 3.386, -10.398], [-5.745, 3.337, -8.314], [-11.524, 6.663, -8.249], [-15.363, 6.654, -8.224], [-1.917, 3.339, -8.293], [-7.666, 0.023, -8.287], [-13.458, 3.32, -8.199], [-3.84, 0.024, -8.257], [-9.623, 3.34, -8.103], [-3.84, 4.451, -7.488], [-1.909, 1.116, -7.475], [-13.448, 1.098, -7.446], [-7.657, 4.459, -7.474], [-15.385, 4.433, -7.458], [-5.758, 1.128, -7.471], [-9.595, 1.092, -7.452], [-11.555, 4.452, -7.428], [-5.77, 1.11, -5.104], [-7.693, 4.442, -5.104], [-1.923, 1.11, -5.104], [-3.846, 4.442, -5.104], [-13.462, 1.11, -5.104], [0.0, 4.442, -5.104], [-9.616, 1.11, -5.104], [-11.539, 4.442, -5.104], [-3.846, 2.221, -4.318], [-5.77, 5.552, -4.318], [0.0, 2.221, -4.318], [-1.923, 5.552, -4.318], [-11.539, 2.221, -4.318], [-13.462, 5.552, -4.318], [-7.693, 2.221, -4.318], [-9.616, 5.552, -4.318], [-3.846, 2.221, -1.963], [-5.77, 5.552, -1.963], [0.0, 2.221, -1.963], [-1.923, 5.552, -1.963], [-11.539, 2.221, -1.963], [-13.462, 5.552, -1.963], [-7.693, 2.221, -1.963], [-9.616, 5.552, -1.963], [-1.923, 3.331, -1.178], [-3.846, 0.0, -1.178], [-13.462, 3.331, -1.178], [0.0, 6.662, -1.178], [-9.616, 3.331, -1.178], [-11.539, 6.662, -1.178], [-5.77, 3.331, -1.178], [-7.693, 6.662, -1.178], [-1.923, 3.331, 1.178], [-3.846, 6.662, 1.178], [-13.462, 3.331, 1.178], [0.0, 6.662, 1.178], [-9.616, 3.331, 1.178], [-11.539, 6.662, 1.178], [-5.77, 3.331, 1.178], [-7.693, 6.662, 1.178], [0.0, 4.442, 1.963], [-1.923, 1.11, 1.963], [-11.539, 4.442, 1.963], [-13.462, 1.11, 1.963], [-7.693, 4.442, 1.963], [-9.616, 1.11, 1.963], [-3.846, 4.442, 1.963], [-5.77, 1.11, 1.963], [0.0, 4.442, 4.318], [-1.923, 1.11, 4.318], [-11.539, 4.442, 4.318], [-13.462, 1.11, 4.318], [-7.693, 4.442, 4.318], [-9.616, 1.11, 4.318], [-3.846, 4.442, 4.318], [-5.77, 1.11, 4.318], [-13.462, 5.552, 5.104], [0.0, 2.221, 5.104], [-9.616, 5.552, 5.104], [-11.539, 2.221, 5.104], [-5.77, 5.552, 5.104], [-7.693, 2.221, 5.104], [-1.923, 5.552, 5.104], [-3.846, 2.221, 5.104], [-1.898, 5.561, 7.444], [-7.694, 2.204, 7.448], [-3.854, 2.247, 7.442], [-5.799, 5.535, 7.463], [-13.475, 5.566, 7.468], [-9.638, 5.555, 7.472], [-11.561, 2.226, 7.465], [-15.388, 2.239, 7.474], [-3.845, 6.666, 8.098], [-9.617, 3.312, 8.196], [-11.563, 0.009, 8.273], [-7.72, 6.656, 8.269], [-5.784, 3.304, 8.261], [-15.381, 0.025, 8.269], [-1.933, 3.348, 8.256], [-13.473, 3.353, 8.276], [-3.77, 6.659, 10.391], [-9.562, 3.246, 10.529], [-11.569, 6.678, 10.648], [-0.028, 0.045, 10.635], [-1.934, 3.388, 10.621], [-7.723, 6.604, 10.636], [-5.765, 3.266, 10.626], [-13.494, 3.417, 10.65], [-5.644, 0.945, 11.327], [-11.426, 4.394, 11.334], [-3.941, 4.56, 11.381], [-1.968, 1.118, 11.426], [-7.699, 4.356, 11.431], [-13.518, 1.22, 11.498], [-9.687, 1.094, 11.538], [-0.026, 4.526, 11.568], [-4.981, 5.987, 13.446], [-7.413, 1.61, 13.499], [-13.003, 5.636, 13.511], [-10.544, 3.785, 13.621], [-15.306, 1.386, 13.793], [-2.274, 3.52, 13.667], [-12.808, 2.272, 13.779], [-2.351, 0.391, 13.743], [-7.455, 4.874, 13.767], [-10.453, 1.3, 14.122], [-0.405, 5.706, 14.737], [-5.294, 3.674, 14.605], [-9.624, 5.76, 14.956], [-4.406, 1.357, 15.052], [-14.733, 3.411, 15.182], [-3.454, 5.697, 15.649], [-8.652, 3.51, 15.621], [-13.747, 1.059, 15.849], [-11.632, 3.21, 16.587], [-11.593, 6.58, 16.575], [-9.049, 1.114, 16.525], [-6.497, 5.626, 16.604], [-1.35, 1.117, 16.813], [-14.171, 5.436, 16.762], [-6.475, 2.252, 16.627], [-1.312, 4.41, 16.767], [-3.84, 3.357, 16.713], [-14.578, 3.162, 17.799], [-4.376, 0.994, 17.645], [-9.524, 5.415, 17.58], [-13.577, 0.915, 18.358], [-3.342, 5.446, 18.241], [-8.52, 3.177, 18.162], [-12.559, 5.296, 18.769], [-2.319, 3.195, 18.847], [-7.482, 0.937, 18.715], [-10.482, 4.135, 19.775], [-0.216, 1.919, 19.863], [-5.338, 6.402, 19.772], [-10.487, 0.798, 19.775], [-0.198, 5.281, 19.866], [-5.346, 3.036, 19.731], [-12.995, 3.029, 19.864], [-2.78, 0.82, 19.809], [-7.943, 5.264, 19.723], [-13.496, 0.77, 20.918], [-3.257, 5.148, 20.785], [-8.356, 2.936, 20.719], [-12.475, 5.135, 21.395], [-2.241, 2.914, 21.353], [-7.319, 0.682, 21.253], [-11.472, 2.884, 21.959], [-1.192, 0.705, 21.971], [-6.324, 5.079, 21.833]]}}], "notes_on_the_results": {"notes": ["the search could add or remove atoms at the chemical potentials given, as if from a reservoir, and the interface energy includes what that gained; had the two crystals been their only source, with pure elements left over, the same cells would give 0.82 J/m², or less if those elements reacted in turn"]}, "run_times": ["structure search with the learned potential PET-MAD, 6 runs (189 to 244 atoms): 884 to 1,317 s each on 16 vCPUs (AMD EPYC).", "r²SCAN relaxation in our DFT code, 3 runs (191 to 209 atoms): 166 to 214 s each on 16 vCPUs (AMD EPYC, Intel Xeon).", "r²SCAN single point in our DFT code (194 atoms): 1,404 s on 16 vCPUs (Intel Xeon).", "r²SCAN relaxation in our DFT code (244 atoms): 180 s on 60 vCPUs (Intel Xeon).", "r²SCAN single point in our DFT code, 2 runs (191 to 244 atoms): 122 to 146 s each on 60 vCPUs (Intel Xeon).", "r²SCAN single point in our DFT code (209 atoms): 200 s on 16 vCPUs (AMD EPYC)."]}